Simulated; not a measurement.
{"formula": "RbTlIn2I6", "space_group": "R3", "property": "electric field gradients and quadrupole couplings", "method": {"name": "r²SCAN+rVV10", "program": "dft", "known_error": "In our tests on 74 crystals, 83 quadrupole couplings of various elements lay typically 10% from the measured ones, and within 25% four times in five, though small ones can be far off."}, "notes": ["The gradients are for atoms at rest. Vzz is the tensor's principal value of largest size. A coupling is the size of eQVzz/h, for the isotope's tabulated quadrupole moment Q (Stone, IAEA, INDC(NDS)-0833, 2021). A site's number counts its element's sites in the structure's order.", "Spin–orbit coupling is left out, which can move the gradients at and beside Tl, In and I. In our tests it moved some heavy elements' by next to nothing, and Bi's in Bi₂Se₃ by over half.", "We haven't compared a gradient at Tl with measurement, so the known error doesn't cover it.", "The remaining notes are on the crystal's structure and ground state.", "Without spin–orbit coupling, the gap in r²SCAN+rVV10 of a halide of Tl or Pb is typically about 10% too narrow."], "caution": "The crystal's structure or ground state is in some doubt; see the notes after the results.", "structure": {"cell": {"a": 8.697, "c": 19.746}, "sites": [["Rb", "3a", 0, 0, 0], ["Tl", "3a", 0, 0, 0.5355], ["In", "3a", 0, 0, 0.2545], ["In", "3a", 0, 0, 0.7564], ["I", "9b", -0.0315, 0.4004, 0.0022], ["I", "9b", 0.0575, 0.7543, 0.839]], "relaxed_in": "r²SCAN+rVV10", "starting_structure": "a calculated one from the Alexandria database"}, "values": {"sites": {"Rb": {"Vzz_1e21_V_per_m2": 2.17, "asymmetry": 0.0, "isotope": "87Rb", "quadrupole_coupling_size_MHz": 6.99, "highest_NQR_line_MHz": 3.5}, "Tl": {"Vzz_1e21_V_per_m2": 2.97, "asymmetry": 0.0}, "In1": {"Vzz_1e21_V_per_m2": 2.29, "asymmetry": 0.0, "isotope": "115In", "quadrupole_coupling_size_MHz": 42.8, "highest_NQR_line_MHz": 7.14}, "In2": {"Vzz_1e21_V_per_m2": 0.079, "asymmetry": 0.0, "isotope": "115In", "quadrupole_coupling_size_MHz": 1.48, "highest_NQR_line_MHz": 0.246}, "I1": {"Vzz_1e21_V_per_m2": 38.5, "asymmetry": 0.19, "Vzz_axis": "towards a neighbouring In", "isotope": "127I", "quadrupole_coupling_size_MHz": 640, "highest_NQR_line_MHz": 191}, "I2": {"Vzz_1e21_V_per_m2": 40.2, "asymmetry": 0.16, "Vzz_axis": "towards a neighbouring In", "isotope": "127I", "quadrupole_coupling_size_MHz": 669, "highest_NQR_line_MHz": 200}}}, "ground_state": {"method": "r²SCAN+rVV10", "program": "dft", "energy_above_hull_meV_per_atom": 54, "magnetic_order": "none"}, "notes_on_the_results": {"notes": ["By Löwdin's projections, I1's p orbital along the axis of Vzz holds 1.56 electrons, and the two across it 1.87 each on average; I2's p orbital along the axis of Vzz holds 1.55 electrons, and the two across it 1.87 each on average. These counts move charge from anions to cations, so they compare only between sites with like neighbours, and to about 0.03 electron. In our tests such counts followed large changes of a gradient, but not always those of about 10%.", "The remaining notes are on the crystal's structure and ground state.", "The crystal's relaxation moved far from the starting structure."]}, "run_times": {"this_property": ["r²SCAN+rVV10 single point with electric field gradients (10 atoms, 98 k-points): 44 s on 4 vCPUs (Intel Xeon).", "r²SCAN+rVV10 single point (10 atoms, 98 k-points): 53 s on 4 vCPUs (Intel Xeon).", "Together these used 6.5 vCPU-minutes."]}}